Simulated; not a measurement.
{"material": "amorphous Ge₁₀Te₉₀", "nominal_atomic_percent": {"Ge": 10.0, "Te": 90.0}, "how_its_cells_were_made": "A learned potential (a NEP) cooled 6 melts of about 100 atoms (starting temperature 1200 K) at 0.7 K/ps, under 0.3 GPa, and another, PET-MAD, annealed them. VASP, in r²SCAN+rVV10 without spin, then relaxed each glass's atoms and volume at 0 K. The melts were cooled under a load, which was chosen to bring six trial glasses near their measured densities. So fast a quench leaves more disorder than a real glass has, and the composition may really crystallise or unmix.", "cell": "Number 6 of 6. One cell's values scatter about the glass's.", "atoms_in_the_cell": {"Ge": 10, "Te": 90}, "structure": {"method": "A learned potential's quench, last relaxed in r²SCAN+rVV10 by our DFT code.", "cubic_cell_side_angstrom": 15.4, "positions_angstrom": {"Ge": [[10.2, 8.13, 5.29], [6.15, 13.51, 1.89], [1.35, 4.31, 15.16], [3.43, 3.88, 12.47], [11.55, 7.19, 8.79], [6.48, 6.98, 6.34], [12.06, 3.41, 8.63], [3.32, 5.22, 8.82], [6.08, 9.55, 1.25], [13.56, 1.08, 10.74]], "Te": [[11.02, 5.93, 1.83], [14.5, 15.35, 8.6], [10.23, 1.18, 2.54], [14.35, 14.92, 2.0], [5.63, 15.2, 3.82], [7.18, 0.91, 7.23], [2.58, 2.13, 14.27], [9.07, 6.86, 12.16], [9.38, 1.92, 5.86], [4.57, 7.61, 4.62], [7.35, 7.57, 2.46], [7.26, 9.4, 7.23], [14.11, 3.59, 10.21], [13.84, 1.76, 5.1], [11.74, 4.18, 12.53], [9.79, 3.51, 14.41], [8.14, 3.8, 1.83], [15.37, 7.77, 10.42], [14.89, 9.23, 14.74], [1.49, 14.68, 5.31], [12.24, 7.47, 3.77], [1.37, 13.84, 11.39], [11.43, 9.28, 7.29], [11.3, 1.34, 0.01], [9.88, 11.41, 10.6], [2.59, 12.45, 1.52], [0.56, 13.77, 0.12], [0.55, 10.1, 9.0], [14.85, 9.09, 5.56], [5.81, 5.02, 7.95], [11.98, 12.91, 9.51], [1.51, 5.25, 6.93], [3.94, 15.07, 11.77], [7.74, 14.85, 10.06], [3.62, 9.57, 13.26], [9.82, 9.67, 1.59], [15.32, 6.47, 2.28], [1.13, 11.0, 13.44], [14.26, 3.9, 0.66], [14.62, 11.83, 5.64], [2.94, 2.94, 10.07], [7.07, 13.67, 6.37], [6.41, 7.55, 11.69], [12.83, 13.43, 13.26], [0.13, 1.98, 2.53], [11.54, 7.65, 15.13], [9.15, 6.31, 9.42], [2.72, 3.35, 5.26], [5.44, 11.29, 3.11], [6.08, 3.7, 3.72], [10.9, 0.64, 10.87], [12.17, 11.63, 4.23], [5.82, 11.73, 12.98], [14.09, 11.98, 11.2], [5.95, 4.38, 12.85], [2.49, 5.03, 2.03], [2.67, 11.46, 10.26], [10.9, 13.89, 5.04], [11.65, 11.7, 0.74], [11.81, 3.16, 3.88], [6.79, 1.95, 11.64], [6.58, 10.15, 10.73], [4.53, 11.1, 6.91], [2.23, 12.86, 7.36], [9.61, 12.91, 7.33], [7.86, 10.41, 14.94], [9.82, 3.16, 9.99], [4.64, 2.95, 1.42], [3.25, 8.62, 6.82], [1.05, 8.89, 3.28], [12.64, 8.28, 10.88], [2.9, 1.13, 6.88], [8.29, 13.55, 12.6], [14.24, 10.45, 1.69], [7.25, 0.29, 14.21], [8.35, 9.92, 4.7], [13.45, 5.92, 13.91], [8.85, 5.93, 5.83], [4.47, 13.83, 15.32], [5.13, 13.96, 9.49], [14.7, 0.42, 12.93], [8.5, 14.11, 1.0], [3.3, 0.83, 2.8], [12.07, 1.02, 7.37], [11.07, 11.01, 13.4], [1.88, 5.92, 13.04], [3.98, 8.31, 0.28], [6.89, 5.83, 0.31], [3.13, 7.22, 10.42], [12.48, 5.43, 7.08]]}}, "density": {"method": "The volume that VASP's r²SCAN+rVV10 gave after the learned potential's quench.", "known_error": "It was about 4% under the measured density in 32 chalcogenide glasses and films.", "g_per_cm3": 5.55}, "thermal_conductivity": {"method": "Calculated by the harmonic theory of Allen and Feldman, in r²SCAN+rVV10 without spin, by our plane-wave PAW DFT code. That relaxed the cell's atoms again at its volume, to 0.003 eV/Å, and found its force constants by perturbation theory, at 300 eV and Γ. They were interpolated to 4×4×4 wavevectors. The long-ranged forces of the Born charges are left out in this cell, where the filled and empty levels at that k-point, which may be a defect's, lie within 0.5 eV, and the levels there are smeared by 0.05 eV. A mode's diffusivity sums its couplings to the others by the heat flux, and we gave that sum's delta function a Gaussian's standard deviation of 0.25 meV, which is four spacings of the lower half of the modes. The modes have Bose–Einstein statistics, and the structure is frozen at every temperature. Anharmonicity, the long free paths of sound waves, any electrons' heat and a film's interfaces are left out.", "known_error": "It usually reads low, and it failed its check on changes. For about 35 chalcogenide glasses and films at room temperature, it gave a median of about 0.75 of the measured value, and 0.6 to 1.15 for eight in ten. Most bulk selenides read about 0.7, as did Ge₂Sb₂Te₅, the best-measured film, while one laboratory's films and two Te-rich glasses mostly read high. It followed the changes among bulk Ge–Ga–Se glasses, but among like tellurides it did worse than assuming none. Other temperatures are unchecked, and many such glasses soften or crystallise below 600 K.", "at_300_k_w_per_m_k": 0.129, "along_x_y_and_z_at_300_k_w_per_m_k": [0.134, 0.124, 0.13], "by_temperature_w_per_m_k": {"100 K": 0.123, "150 K": 0.127, "200 K": 0.128, "250 K": 0.129, "300 K": 0.129, "400 K": 0.13, "500 K": 0.13, "600 K": 0.13}}, "run_times": ["r²SCAN+rVV10 relaxation, perturbation theory and Allen–Feldman sums in our DFT code (100 atoms): 3,612 s on 16 vCPUs (AMD EPYC)."]}